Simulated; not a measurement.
{"formula": "NiRhP", "space_group": "P-62m", "property": "band gap", "method": {"name": "HSE06, without phonons or spin–orbit coupling", "program": "dft", "known_error": "In our tests HSE06 closed several narrow gaps, of up to 0.3 eV, and an optical one of 0.75 eV. A zero can also be false where the real crystal has a lower symmetry."}, "notes": ["The remaining notes are on the crystal's structure and ground state.", "A real form can lie above another if it is made at high pressure or temperature. DFT can also misrank two forms, as r²SCAN puts rutile above anatase, and hcp Co above bcc."], "caution": "The crystal's structure or ground state is in some doubt; see the notes after the results.", "values": {"band_gap_eV": 0.0}, "structure": {"cell": {"a": 5.925, "c": 3.502}, "sites": [["Ni", "3f", 0.2589, 0, 0], ["Rh", "3g", 0.6101, 0, 0.5], ["P", "1b", 0, 0, 0.5], ["P", "2c", "1/3", "2/3", 0]], "relaxed_in": "r²SCAN", "starting_structure": "a calculated one from the Materials Project"}, "ground_state": {"method": "r²SCAN", "program": "dft", "energy_above_hull_meV_per_atom": 71, "band_gap_eV": 0.0, "magnetic_order": "none"}, "notes_on_the_results": {"notes": ["The remaining notes are on the crystal's structure and ground state.", "The crystal lies 71 meV per atom above another structure of this formula, one from the Materials Project in space group P4/nmm."]}, "run_times": {"this_property": ["HSE06 single point with band energies (9 atoms, 200 k-points, bands at 7 k-points): 95 s on 16 vCPUs (AMD EPYC)."]}}